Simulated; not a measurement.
{"formula": "Li3SrVN3", "space_group": "R-3", "property": "orbital make-up of the electronic states", "method": {"name": "r²SCAN, with Löwdin's projections of the states", "program": "our DFT code", "known_error": "In our tests on 61 crystals, our DFT code and VASP agreed within 0.05 eV on a centre and 1 point on a share nine times in ten, but another choice of orbitals often changes a share by 10 to 60% of itself, and typically moves a centre by 0.1 eV, or by 0.3 for an early metal's d and 0.7 for a metal's p."}, "notes": ["Our DFT code projects the states on free atoms' orbitals, made orthogonal by Löwdin's method, and our own script averages over energy, so counts and shares are approximate.", "A shell's centre is the mean energy of the middle 80% of its filled states, over all its element's atoms, and its marks are the means around their 10% and 90% points. Its count includes its share of the bonds, so a formally empty shell has one too.", "What a shell has below the lowest energy that is counted, as in the 2s bands of N, O and F, is left out, so its count can be short.", "Energies are from the valence-band top, and states are counted down to −12 eV. A shell may have gaps between its marks, so its centre is a mean and needn't be a level. Weight in a distant band can pull a mark far out, and the centre too.", "The shares of the highest filled and the lowest empty state are means over any states that are degenerate with them. Those within 0.3 eV can differ, since a flatter band nearby can outweigh that state.", "The rest of the states lies in shells that aren't named, such as most elements' outer s, or in no orbital, as between the atoms. Most metals' empty p shells aren't projected on, so their neighbours' counts and shares take in part of that weight.", "The empty d shell of Sr is projected on for the shares, and not for the counts.", "The d shell of Sr is wide enough to take in part of the neighbours' states, so its weight in the filled states can be too high.", "The remaining notes are on the crystal's structure and ground state.", "The gap in r²SCAN is typically 20 to 30% too narrow, by our tests."], "structure": {"cell": {"a": 5.889, "c": 19.245}, "sites": [["Li", "18f", 0.0288, 0.3997, 0.3683], ["Sr", "6c", 0, 0, 0.1606], ["V", "6c", 0, 0, 0.4306], ["N", "18f", 0.0041, 0.2952, 0.5916]], "relaxed_in": "r²SCAN", "starting_structure": "a calculated one from the Open Quantum Materials Database"}, "values": {"filled_shells": {"V 3d": {"electrons_per_atom": 3.4, "centre_eV": -2.01, "lower_mark_eV": -3.1, "upper_mark_eV": 0.0}, "N 2p": {"electrons_per_atom": 4.5, "centre_eV": -1.86, "lower_mark_eV": -3.0, "upper_mark_eV": -0.6}}, "shares_within_0.3_eV_of_the_valence_band_top_percent": {"V 3d": 53, "N 2p": 22, "Sr 4d": 6, "the rest": 18}, "shares_within_0.3_eV_of_the_conduction_band_bottom_percent": {"V 3d": 50, "N 2p": 25, "Sr 4d": 17, "the rest": 8}, "shares_of_the_highest_filled_state_percent": {"V 3d": 65, "Sr 4d": 8, "N 2p": 6, "the rest": 22}, "shares_of_the_lowest_empty_state_percent": {"V 3d": 54, "N 2p": 25, "Sr 4d": 14, "the rest": 6}}, "ground_state": {"method": "r²SCAN", "program": "our DFT code", "energy_above_hull_meV_per_atom": 16, "magnetic_order": "none"}, "run_times": {"this_property": ["Our DFT code, r²SCAN single point with density of states, 2 runs (16 atoms, 5×5×5 k-mesh, 11×11×11 k-mesh for the density of states): 24 to 29 s each on 16 vCPUs (Intel Xeon).", "Of these, the runs added for the analysis of the shells (methods run: r²SCAN) used 7.7 vCPU-minutes.", "Of these, the runs added for the analysis of the band edges (methods run: r²SCAN) used 6.4 vCPU-minutes.", "A calculation may also rest on runs that weren't added for it."]}}